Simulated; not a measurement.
{"material": "amorphous Zn₆₂Ga₃₈ oxide", "family": "amorphous oxide semiconductors", "design": {"base": "Zn", "second": "Ga", "second_percent": 38, "third": null, "third_percent": 0, "fourth": null, "fourth_percent": 0}, "nominal_atomic_percent": {"Ga": 17.35, "O": 54.34, "Zn": 28.31}, "method": "One cell of this glass, which learned potentials quenched from the melt and DFT then relaxed. One cell's values scatter about the glass's. Springs kept the hot anions from pairing. So fast a quench leaves more disorder than a real glass has, and the composition may really crystallise or unmix. VASP then calculated the cells in r²SCAN+rVV10 at one k-point, without spin. A cell counts as relaxed if no force is over 0.15 eV/Å. A learned potential proposes how the ions follow a strain or a field, and directions in which it slides are pinned. That can leave one cell's modulus a fifth too high. The moduli are Voigt's averages, an upper bound. Neighbours are counted within 1.32 times the cation's usual distance to its three nearest anions, and their means are over the cations. The mean bond length averages each kind of bond's median. The formation energy is from the elements' crystals and molecules, whose runs had their own cutoff and k-meshes, with no correction. The electrons' responses are plain r²SCAN's. ε∞ is from our DFT code, by perturbation theory on a 3×3×3 mesh, with the cells as VASP had relaxed them. The ions' part of κ is VASP's, with Born charges from a finite field at one k-point. The spectrum is VASP's, of independent electrons on a 3×3×3 mesh, with the empty bands raised by HSE06's shift. Tauc's line is fitted where α is 30,000 to 200,000 per cm, and no gap is given where it ends well below the cells' lowest transitions. The index is at 633 nm, from our DFT code's ε∞, with that spectrum's dispersion.", "check_against_measurements": {"summary": "Against measurements on dense films and bulk glasses of oxides and oxynitrides, this method's mean error, and its root-mean-square error in a change, were: density 1% low and 5% (45 cases); Young's modulus 18% low and 21% (29 cases); index 1% high and 3% (34 cases); dielectric constant κ 3% low and 37% (76 cases); Tauc gap 13% low and 23% (31 cases, and 1 with no value). Over amorphous materials of all sorts, they were 1% high and 2% for 50 bond lengths, and 1% high and 13% for 53 coordination numbers. No formation energy or thermal conductivity was compared. Those cases had ε∞ from VASP's finite field at one k-point, so the index and κ with our DFT code's ε∞ haven't been compared with measurements.", "properties": {"density": {"bar": "met", "least_change_taken_as_resolved": "12%"}, "Young's modulus": {"bar": "missed, with an error in a change of 21% (23% among films), against a bar of 11% and 64% for predicting no change", "least_change_taken_as_resolved": "26%"}, "refractive index": {"bar": "missed, with an error in a change of 4.1% among films, against a bar of 3.5% and 19% for predicting no change", "least_change_taken_as_resolved": "7%"}, "dielectric constant κ": {"bar": "missed, with an error in a change of 37% (45% among films), against a bar of 15% and 90% for predicting no change", "least_change_taken_as_resolved": "57%"}, "mean bond length": {"bar": "missed, with an error in a change of 2.7% among films, against a bar of 2% and 22% for predicting no change", "least_change_taken_as_resolved": "4%"}, "mean coordination number": {"bar": "missed, with an error in a change of 13% (15% among films), against a bar of 10% and 69% for predicting no change", "least_change_taken_as_resolved": "17%"}}}, "atoms_in_the_cell": {"Ga": 18, "O": 56, "Zn": 29}, "density_g_per_cm3": 5.518, "youngs_modulus_gpa": 105.234, "mean_coordination": 4.362, "mean_bond_length_angstrom": 1.957, "formation_energy_ev_per_atom": -1.761, "static_dielectric_constant": 12.792, "refractive_index": 2.043, "bulk_modulus_gpa": 116.035, "shear_modulus_gpa": 39.009, "electronic_dielectric_constant": 3.986, "hse06_gap_between_levels_at_gamma_ev": 2.551, "failures": [], "structure_from_the_learned_potential": {"cubic_cell_side_angstrom": 10.723, "positions_angstrom": {"Ga": [[0.009, 5.206, 10.619], [3.184, 0.248, 5.788], [8.8, 4.897, 4.784], [6.454, 2.806, 5.305], [0.088, 7.124, 5.177], [4.472, 6.813, 7.483], [9.135, 9.07, 3.846], [0.597, 2.038, 6.693], [2.983, 7.963, 4.745], [9.317, 7.37, 9.502], [3.028, 9.334, 1.716], [1.263, 1.065, 3.498], [4.427, 5.123, 4.814], [6.767, 1.439, 2.25], [0.615, 5.268, 7.628], [7.08, 9.18, 1.431], [9.785, 0.521, 1.905], [6.033, 0.09, 7.158]], "O": [[8.769, 9.588, 2.04], [6.077, 10.471, 2.367], [7.533, 6.912, 9.231], [4.869, 5.573, 8.8], [3.427, 2.971, 1.462], [8.523, 1.733, 2.638], [5.613, 5.685, 3.552], [0.852, 7.017, 6.901], [1.554, 7.184, 3.992], [2.278, 1.307, 6.976], [10.483, 3.306, 7.746], [6.285, 1.792, 0.509], [0.416, 2.096, 2.141], [8.537, 4.805, 2.916], [8.278, 3.165, 5.233], [2.082, 4.342, 6.921], [7.9, 5.97, 5.972], [7.583, 9.945, 7.608], [1.628, 2.152, 9.746], [6.773, 7.359, 1.454], [3.176, 7.586, 8.55], [2.979, 1.123, 4.196], [9.75, 8.625, 5.583], [9.809, 6.795, 0.461], [3.882, 6.633, 5.718], [4.36, 9.506, 0.457], [9.641, 3.726, 0.14], [10.544, 5.236, 5.234], [7.094, 9.671, 10.369], [1.685, 8.28, 0.941], [9.904, 9.003, 8.963], [6.44, 4.382, 0.583], [6.636, 1.765, 6.78], [5.227, 3.982, 5.991], [2.079, 0.149, 1.952], [7.321, 3.873, 8.431], [1.53, 5.222, 9.511], [4.213, 2.775, 9.11], [3.049, 4.294, 3.886], [4.813, 10.685, 8.596], [3.88, 6.035, 0.995], [0.588, 2.398, 4.831], [9.859, 5.775, 8.693], [1.953, 9.965, 8.988], [2.459, 9.286, 5.895], [10.3, 0.278, 0.179], [5.809, 7.992, 7.15], [8.615, 1.656, 9.307], [4.986, 10.597, 5.646], [7.303, 8.874, 4.344], [4.009, 8.549, 3.241], [5.903, 2.613, 3.486], [10.376, 0.005, 3.687], [9.774, 0.943, 6.54], [9.766, 7.356, 3.343], [0.795, 5.134, 1.671]], "Zn": [[9.451, 9.821, 7.043], [6.175, 5.986, 10.302], [10.0, 3.665, 2.104], [5.446, 3.75, 7.976], [6.74, 8.599, 8.732], [3.696, 9.175, 9.446], [2.523, 3.634, 8.695], [4.986, 6.988, 2.254], [3.891, 2.528, 3.294], [5.547, 0.228, 10.43], [6.618, 4.462, 2.494], [1.943, 1.785, 0.858], [0.691, 7.122, 2.165], [2.683, 4.784, 1.917], [3.079, 6.317, 10.036], [8.473, 2.387, 7.498], [0.751, 9.543, 10.461], [8.729, 10.537, 9.702], [4.858, 3.197, 0.176], [1.626, 8.593, 7.622], [8.538, 6.628, 2.013], [7.741, 3.178, 10.259], [10.43, 2.254, 9.677], [8.08, 5.471, 7.817], [9.407, 1.61, 4.637], [5.584, 9.696, 4.062], [1.486, 4.187, 5.031], [2.971, 1.004, 8.78], [7.169, 7.703, 5.791]]}}, "structure_relaxed_by_dft": {"cubic_cell_side_angstrom": 10.679, "positions_angstrom": {"Ga": [[10.622, 5.173, 10.556], [3.183, 0.238, 5.752], [8.699, 4.964, 4.816], [6.457, 2.715, 5.269], [0.086, 7.113, 5.162], [4.355, 6.731, 7.499], [9.09, 9.057, 3.848], [0.711, 2.194, 6.689], [2.969, 7.91, 4.726], [9.192, 7.349, 9.499], [3.071, 9.276, 1.656], [1.269, 1.052, 3.49], [4.432, 5.067, 4.812], [6.768, 1.417, 2.235], [0.536, 5.225, 7.582], [7.046, 9.138, 1.4], [9.772, 0.532, 1.913], [6.074, 10.644, 7.055]], "O": [[8.731, 9.574, 2.017], [6.022, 10.426, 2.313], [7.396, 6.853, 9.279], [4.834, 5.419, 8.67], [3.433, 2.918, 1.434], [8.517, 1.75, 2.651], [5.624, 5.62, 3.554], [0.863, 6.972, 6.885], [1.542, 7.136, 3.947], [2.337, 1.329, 6.931], [10.371, 3.357, 7.738], [6.321, 1.791, 0.486], [0.45, 2.095, 2.132], [8.511, 4.798, 2.934], [8.253, 3.2, 5.239], [1.987, 4.199, 6.887], [7.828, 6.065, 6.008], [7.588, 9.611, 7.355], [1.61, 2.237, 9.693], [6.72, 7.333, 1.462], [3.096, 7.542, 8.588], [3.0, 1.061, 4.118], [9.742, 8.623, 5.586], [9.76, 6.793, 0.501], [3.818, 6.555, 5.707], [4.373, 9.455, 0.372], [9.561, 3.683, 0.177], [10.474, 5.227, 5.258], [7.105, 9.639, 10.289], [1.764, 8.116, 0.83], [9.904, 8.952, 8.948], [6.418, 4.374, 0.579], [6.747, 1.613, 6.678], [5.175, 3.838, 5.946], [2.018, 0.063, 1.884], [7.29, 3.783, 8.36], [1.492, 5.276, 9.485], [4.199, 2.705, 9.089], [3.051, 4.293, 3.821], [4.888, 10.656, 8.52], [3.958, 6.022, 0.894], [0.628, 2.427, 4.793], [9.745, 5.765, 8.685], [1.982, 9.979, 8.936], [2.429, 9.237, 5.866], [10.32, 0.286, 0.191], [5.613, 8.013, 7.201], [8.587, 1.594, 9.244], [4.974, 10.529, 5.575], [7.279, 8.856, 4.348], [3.988, 8.487, 3.202], [5.892, 2.578, 3.453], [10.345, 0.001, 3.697], [9.854, 0.991, 6.552], [9.711, 7.335, 3.341], [0.82, 5.103, 1.639]], "Zn": [[9.525, 9.847, 7.049], [5.866, 5.961, 10.307], [9.963, 3.648, 2.139], [5.424, 3.651, 7.91], [6.62, 8.539, 8.752], [3.779, 9.185, 9.239], [2.607, 3.787, 8.756], [4.973, 6.93, 2.294], [3.888, 2.516, 3.279], [5.552, 0.26, 10.361], [6.614, 4.395, 2.479], [1.935, 1.748, 0.822], [0.641, 7.064, 2.151], [2.718, 4.742, 1.831], [2.66, 6.677, 10.286], [8.49, 2.383, 7.443], [0.796, 9.507, 10.393], [8.769, 10.47, 9.713], [4.873, 3.183, 0.172], [1.6, 8.566, 7.604], [8.458, 6.593, 2.023], [7.703, 3.153, 10.199], [10.378, 2.245, 9.633], [7.918, 5.468, 7.84], [9.414, 1.653, 4.67], [5.565, 9.623, 4.005], [1.474, 4.245, 4.927], [2.964, 1.078, 8.749], [7.234, 7.91, 6.006]]}}, "run_times": ["r²SCAN response to a field in our DFT code, 4 runs (103 atoms): 27 to 28 s each on one H100."]}